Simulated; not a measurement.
{"formula": "Ba8PtO2", "space_group": "C2/m", "property": "magnetic moments under pressure", "method": {"name": "r²SCAN+rVV10, from cells of slightly less and more volume with the shape and atoms relaxed, at 0 K", "program": "dft", "known_error": "In our tests of r²SCAN on three strongly magnetic metals, the net moment's fall with pressure was within 12% of the measured one in two of them, but three times too small in YFe₂, and in 29 crystals whose d ln m/d ln V was 1 or more, another meta-GGA found no magnetic order in half, and typically differed by a factor of two in the rest."}, "notes": ["Its molecules, chains or layers are only weakly bound to one another, so the modulus, and any slope per GPa, is rough.", "The values leave out spin–orbit coupling.", "The remaining notes are on the crystal's structure and ground state.", "r²SCAN+rVV10 can give a metal moments that are too large, or that the real one lacks, and can choose the wrong order."], "caution": "The crystal's structure or ground state is in some doubt; see the notes after the results.", "structure": {"cell": {"a": 14.359, "b": 10.219, "c": 7.355, "beta": 92.36}, "sites": [["Ba", "4i", 0.1669, 0, 0.3041], ["Ba", "4i", 0.3596, 0, 0.7319], ["Ba", "8j", 0.1097, 0.1954, 0.7697], ["Pt", "2a", 0, 0, 0], ["O", "4i", 0.1948, 0, 0.6487]], "relaxed_in": "r²SCAN+rVV10", "starting_structure": "a calculated one from the Alexandria database"}, "values": {"log_moment_slope_with_log_volume": -0.14, "hydrostatic_bulk_modulus_GPa": 10.3}, "ground_state": {"method": "r²SCAN+rVV10", "program": "dft", "energy_above_hull_meV_per_atom": 27, "magnetic_order": "ferromagnetic", "kind_of_order_is_decided_in_this_method": false}, "notes_on_the_results": {"notes": ["With 2% less and more volume (steps of 0.02 in ln V), and the shape and atoms relaxed, in the same magnetic order, the pressure changes by +0.21 and −0.20 GPa, which is a bulk modulus of 10.3 GPa. Each 1% of volume changes a by 0.21%, b by 0.53% and c by 0.26%, and the angles too.", "The integral of the spin density's size, which is 0.30 μB per atom, changes by +0.30% when squeezed and by −0.27% when stretched, so d ln m/d ln V is −0.14. The net moment changes by +0.011 and −0.012 μB per formula unit.", "The remaining notes are on the crystal's structure and ground state.", "The magnetic order is undecided, since no order with opposed spins was tried."]}, "run_times": {"this_property": ["r²SCAN+rVV10 relaxation in a fixed cell, 9 runs (11 atoms, 192 k-points, spin-polarised): from 64 s (2 steps) to 3.5 min (5 steps) on 16 vCPUs, summing to 16 min."]}}